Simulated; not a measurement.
{"formula": "Sc2Zn3Al3", "space_group": "Pm", "property": "plasma frequency and Fermi velocity", "method": {"name": "r²SCAN", "program": "The DFT code and BoltzTraP2 26.3.1", "known_error": "In our tests on 28 metals, its plasma frequencies missed the measured ones by 13% in the median and were mostly too high, most of all in the magnets Fe and FeSn, at 1.7 and 2.6 times the measured."}, "notes": ["BoltzTraP2 interpolated the bands from 1168 irreducible k-points. The sums over the Fermi surface are at 300 K, without spin–orbit coupling. The plasma frequency is Drude's, unscreened. All electrons are taken to have one mean free path λ, which isn't calculated. Correlations that make electrons heavier are left out."], "caution": "The crystal's structure or ground state is in some doubt; see the notes after the results.", "structure": {"cell": {"a": 5.813, "b": 4.51, "c": 5.801, "beta": 119.07}, "sites": [["Sc", "1a", 0, 0, 0], ["Sc", "1b", 0.3269, 0.5, 0.6674], ["Zn", "1a", 0.4977, 0, 0.5003], ["Zn", "1a", 0.9828, 0, 0.4919], ["Zn", "1b", 0.8265, 0.5, 0.1687], ["Al", "1a", 0.5118, 0, 0.0226], ["Al", "1b", 0.3459, 0.5, 0.1778], ["Al", "1b", 0.8164, 0.5, 0.6434]], "relaxed_in": "r²SCAN", "starting_structure": "a calculated one from the Open Quantum Materials Database"}, "values": {"plasma_frequency_eV": 4.68, "rms_fermi_velocity_1e5_m_per_s": 5.69, "resistivity_times_mean_free_path_1e-16_ohm_m2": 14.0, "lowest_plasma_frequency_eV": 4.51, "highest_plasma_frequency_eV": 4.99, "resistivity_times_mean_free_path_along_best_axis_1e-16_ohm_m2": 10.5, "resistivity_times_mean_free_path_along_worst_axis_1e-16_ohm_m2": 17.3}, "ground_state": {"method": "r²SCAN", "program": "dft", "energy_above_hull_meV_per_atom": 55, "magnetic_order": "none"}, "notes_on_the_results": {"notes": ["The plasma frequency is 4.99 eV along b, 4.54 at 4° from [10−1] and 4.51 at 4° from [101], with a root mean square of 4.68. On their own k-mesh, these sums have 0.43 states per eV and atom at the Fermi level.", "The resistivity times λ is 10.5 × 10⁻¹⁶ Ω m² along b, 16.1 at 3° from [101] and 17.3 at 3° from [10−1], with a harmonic mean of 14.0.", "The remaining notes are on the crystal's structure and ground state.", "Another structure of this formula, one from Alexandria in space group Pmmm, lies 27 meV per atom below the crystal."]}, "run_times": {"this_property": ["r²SCAN single point with band energies, 5 runs (8 atoms, 320 k-points): from 13 s (bands at 167 k-points) to 27 s (bands at 320 k-points) on 16 vCPUs, summing to 85 s.", "BoltzTraP2, band interpolation and Boltzmann transport, 3 runs (8 atoms, 4 bands): from 9 s (436 irreducible k-points) to 14 s (1,168 irreducible k-points) on 4 vCPUs (AMD EPYC), summing to 33 s.", "Together these used 25 vCPU-minutes."]}}